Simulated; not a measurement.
{"formula": "CuInSe2", "space_group": "I-42d", "property": "Seebeck coefficient against doping and temperature", "of": {"carriers": "holes"}, "method": {"name": "Boltzmann equation at a constant relaxation time, on r²SCAN's bands with spin–orbit coupling", "program": "The DFT code and BoltzTraP2 26.3.1", "known_error": "In our tests on six undoped semimetals at 300 K, it had the wrong sign in four, and missed the measured coefficients by 9 to 177 μV/K. In our tests on 18 doped crystals with gaps under 1 eV in r²SCAN, it missed 76 measured coefficients by 24 μV/K in the median, and nine in ten by under 100."}, "notes": ["BoltzTraP2 interpolated the bands from 146 k-points that symmetry leaves distinct, and misses further points near the edges by about 2 meV.", "The undoped values hang on the gap, and the coefficient above all on the assumption that electrons and holes have the same relaxation time.", "Each mass is that of one parabolic band with as many holes and the same conductivity or Seebeck coefficient. Those are of the holes alone, and count the undoped crystal's own among them.", "The values without an axis are for grains of all orientations side by side.", "While one sign of carrier conducts, the coefficient depends on how the relaxation time changes with energy, and not on its length. The second set of values has scattering in proportion to the density of states, which in doped crystals missed measurements by more, nearly always falling short, and sometimes had the wrong sign.", "Doping only moves the Fermi level in the static crystal's bands, which is crude at 10²¹ per cm³. Phonon drag and polarons are left out, and whether the crystal can be so doped or so heated isn't calculated.", "The remaining notes are on the crystal's structure and ground state.", "r²SCAN puts Cu's and Ag's filled d levels too high, so such a compound's gap is typically 0.6 to 1.1 eV too narrow, and can close."], "caution": "Some of these results are doubtful; see the notes after them.", "values": {"net_doping_per_cm3": [1e+18, 1e+19, 1e+20, 1e+21], "seebeck_coefficient_microvolt_per_K": {"300 K": [-36, 196, 174, 68], "600 K": [-57, 49, 252, 122], "900 K": [-54, -15, 233, 158]}, "seebeck_coefficient_with_scattering_by_density_of_states_microvolt_per_K": {"300 K": [-23, -100, -201, 34], "600 K": [-5, -22, -123, -38], "900 K": [-11, -15, -66, -130]}, "seebeck_coefficient_by_axis_microvolt_per_K": {"a": {"300 K": [-40, 192, 174, 69], "600 K": [-60, 43, 251, 121], "900 K": [-58, -19, 228, 156]}, "c": {"300 K": [-28, 202, 173, 68], "600 K": [-51, 60, 253, 123], "900 K": [-47, -4, 241, 162]}}, "conductivity_over_relaxation_time_1e18_per_ohm_m_s": {"300 K": [0.37, 0.43, 3.0, 29], "600 K": [1.3, 1.1, 3.1, 27], "900 K": [2.6, 2.4, 3.4, 25]}, "conductivity_over_relaxation_time_by_axis_1e18_per_ohm_m_s": {"a": {"300 K": [0.38, 0.43, 3.0, 29], "600 K": [1.3, 1.1, 3.0, 27], "900 K": [2.7, 2.4, 3.4, 25]}, "c": {"300 K": [0.36, 0.44, 3.1, 29], "600 K": [1.2, 1.0, 3.1, 28], "900 K": [2.5, 2.2, 3.4, 26]}}, "undoped_seebeck_coefficient_microvolt_per_K": {"300 K": -64, "600 K": -66, "900 K": -58}, "undoped_seebeck_coefficient_with_scattering_by_density_of_states_microvolt_per_K": {"300 K": -5, "600 K": -3, "900 K": -10}, "undoped_seebeck_coefficient_by_axis_microvolt_per_K": {"a": {"300 K": -66, "600 K": -68, "900 K": -61}, "c": {"300 K": -60, "600 K": -61, "900 K": -51}}, "undoped_conductivity_over_relaxation_time_1e18_per_ohm_m_s": {"300 K": 0.45, "600 K": 1.3, "900 K": 2.7}, "undoped_conductivity_over_relaxation_time_by_axis_1e18_per_ohm_m_s": {"a": {"300 K": 0.47, "600 K": 1.4, "900 K": 2.8}, "c": {"300 K": 0.43, "600 K": 1.2, "900 K": 2.5}}, "undoped_carriers_of_each_sign_per_cm3": {"300 K": 7e+17, "600 K": 3.9e+18, "900 K": 1.1e+19}, "fermi_level_below_the_valence_band_top_eV": {"300 K": [-0.08, -0.03, 0.05, 0.2], "600 K": [-0.17, -0.12, 0.0, 0.18], "900 K": [-0.25, -0.21, -0.07, 0.15]}, "conductivity_mass_in_electron_masses": {"300 K": [0.91, 0.92, 0.94, 0.98], "600 K": [0.97, 0.97, 0.97, 1.0], "900 K": [1.0, 1.0, 1.0, 1.1]}, "seebeck_mass_in_electron_masses": {"300 K": [1.4, 1.5, 1.7, 2.3], "600 K": [1.9, 1.9, 2.0, 2.3], "900 K": [2.1, 2.1, 2.1, 2.2]}, "highest_power_factor_over_relaxation_time_1e10_W_per_m_K2_s": {"300 K": 14, "600 K": 41, "900 K": 64}, "doping_at_that_power_factor_per_cm3": {"300 K": 7e+20, "600 K": 9e+20, "900 K": 1e+21}, "seebeck_coefficient_at_that_power_factor_microvolt_per_K": {"300 K": 86, "600 K": 126, "900 K": 158}, "with_a_coefficient_of_at_least_100_microvolt_per_K": {"highest_power_factor_over_relaxation_time_1e10_W_per_m_K2_s": {"300 K": 14}, "doping_at_that_power_factor_per_cm3": {"300 K": 5e+20}, "seebeck_coefficient_at_that_power_factor_microvolt_per_K": {"300 K": 101}}, "gap_of_these_bands_eV": 0.0}, "structure": {"cell": {"a": 5.803, "c": 11.672}, "sites": [["Cu", "4a", 0, 0, 0], ["In", "4b", 0, 0, 0.5], ["Se", "8d", 0.2203, 0.25, 0.125]], "relaxed_in": "r²SCAN", "starting_structure": "a measured one from the Crystallography Open Database"}, "ground_state": {"method": "r²SCAN", "program": "dft", "energy_above_hull_meV_per_atom": 0, "magnetic_order": "none"}, "notes_on_the_results": {"notes": ["The undoped crystal's own electrons and holes change the coefficient by 10 μV/K or more up to 10¹⁹ per cm³ at 300 K, up to 10²⁰ at 600 K and up to 10²⁰ at 900 K, and the second set's often at heavier doping and lower temperature too. Those values, of which some even have their sign reversed, hang on the gap, and on giving electrons and holes the same relaxation time. r²SCAN can close a real gap.", "The bands have next to no gap or overlap, against a gap or overlap of under 0.05 eV without spin–orbit coupling. A narrow gap or an overlap can change much with the method, and these results with it.", "Within 0.3 eV of their top, the valence bands have maxima at Γ (one valley, shared by 2 bands) and at Γ (one valley, 0.13 eV lower).", "If the real crystal has a gap, even HSE06 may leave it too narrow or closed, since the structure was relaxed without one, which can move the bonds that set it.", "The highest power factor is sought among the dopings of 10¹⁷ to 10²¹ per cm³ that give the coefficient the carriers' own sign, and leave the Fermi level within 0.5 eV of the gap. At 900 K it is still rising at one of those limits. At 300 K its coefficient is under 100 μV/K in size, so the carriers' own conduction of heat would leave a poor thermoelectric."]}, "run_times": {"this_property": ["r²SCAN+SOC single point with band energies, 4 runs (8 atoms, 245 k-points): from 60 s (bands at 27 k-points) to 70 s (bands at 87 k-points) on 16 vCPUs, summing to 4.3 min.", "BoltzTraP2, band interpolation and Boltzmann transport (8 atoms, 12 bands, 146 irreducible k-points): 10 s on 4 vCPUs (AMD EPYC).", "BoltzTraP2, band interpolation and search for valleys (8 atoms, 12 bands, 146 irreducible k-points): 9 s on 4 vCPUs (AMD EPYC).", "Together these used 70 vCPU-minutes."]}}